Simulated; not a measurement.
{"formula": "Zr5Fe3", "space_group": "P4/mmm", "property": "plasma frequency and Fermi velocity", "method": {"name": "r²SCAN", "program": "The DFT code and BoltzTraP2 26.3.1", "known_error": "In our tests on 28 metals, its plasma frequencies missed the measured ones by 13% in the median and were mostly too high, most of all in the magnets Fe and FeSn, at 1.7 and 2.6 times the measured."}, "notes": ["BoltzTraP2 interpolated the bands from 904 irreducible k-points. The sums over the Fermi surface are at 300 K, without spin–orbit coupling. The plasma frequency is Drude's, unscreened. All electrons are taken to have one mean free path λ, which isn't calculated. Correlations that make electrons heavier are left out.", "These are the figures of the magnetic order that is given, and can change much with that order.", "The remaining notes are on the crystal's structure and ground state.", "r²SCAN puts the magnetic metals Cr, Fe and Co too low in energy beside many of their compounds, so one that has been made can seem unstable, most of all where that element is among its competing phases.", "r²SCAN can give a metal moments that are too large, or that the real one lacks, and can choose the wrong order."], "values": {"plasma_frequency_eV": 3.55, "rms_fermi_velocity_1e5_m_per_s": 2.97, "resistivity_times_mean_free_path_1e-16_ohm_m2": 13.8, "lowest_plasma_frequency_eV": 2.97, "highest_plasma_frequency_eV": 3.81, "resistivity_times_mean_free_path_along_best_axis_1e-16_ohm_m2": 11.9, "resistivity_times_mean_free_path_along_worst_axis_1e-16_ohm_m2": 20.1, "spin_polarisation_of_current_percent": 33}, "structure": {"cell": {"a": 3.228, "c": 14.031}, "sites": [["Zr", "1a", 0, 0, 0], ["Zr", "2g", 0, 0, 0.2254], ["Zr", "2h", 0.5, 0.5, 0.3878], ["Fe", "1b", 0, 0, 0.5], ["Fe", "2h", 0.5, 0.5, 0.1164]], "relaxed_in": "r²SCAN", "starting_structure": "a guess, made by putting other elements into a known structure and scaling its cell"}, "ground_state": {"method": "r²SCAN", "program": "dft", "energy_above_hull_meV_per_atom": 115, "magnetic_order": "ferrimagnetic"}, "notes_on_the_results": {"notes": ["The plasma frequency is 3.81 eV in the ab plane and 2.97 along c, with a root mean square of 3.55.", "The resistivity times λ is 11.9 × 10⁻¹⁶ Ω m² in the ab plane and 20.1 along c, with a harmonic mean of 13.8.", "The mean plasma frequency is 2.89 eV for the majority spin and 2.06 eV for the minority spin, which add in squares. In these sums the two spins have 0.32 and 0.68 states per eV and atom, with root-mean-square velocities of 4.26 and 2.10 × 10⁵ m/s. With one relaxation time, the current's spin polarisation is 33%, in favour of the majority spin."]}, "run_times": {"this_property": ["r²SCAN single point with band energies, 8 runs (8 atoms, 676 k-points, spin-polarised): from 11 s (bands at 63 k-points) to 26 s (bands at 320 k-points) on 16 vCPUs (AMD EPYC), summing to 2.9 min.", "BoltzTraP2, band interpolation and Boltzmann transport, 4 runs (8 atoms, 19 bands): from 8 s (144 irreducible k-points) to 17 s (904 irreducible k-points) on 4 vCPUs (AMD EPYC), summing to 44 s.", "Together these used 49 vCPU-minutes."]}}